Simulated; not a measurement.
{"formula": "La3Ru4P4", "space_group": "Immm", "property": "electric field gradients and quadrupole couplings", "method": {"name": "r²SCAN", "program": "dft", "known_error": "In our tests on 74 crystals, 83 quadrupole couplings of various elements lay typically 10% from the measured ones, and within 25% four times in five, though small ones can be far off."}, "notes": ["The gradients are for atoms at rest. Vzz is the tensor's principal value of largest size. A coupling is the size of eQVzz/h, for the isotope's tabulated quadrupole moment Q (Stone, IAEA, INDC(NDS)-0833, 2021). A site's number counts its element's sites in the structure's order."], "structure": {"cell": {"a": 4.095, "b": 4.165, "c": 23.98}, "sites": [["La", "2a", 0, 0, 0], ["La", "4j", 0.5, 0, 0.1435], ["Ru", "4i", 0, 0, 0.2493], ["Ru", "4j", 0.5, 0, 0.4004], ["P", "4i", 0, 0, 0.4491], ["P", "4j", 0.5, 0, 0.2993]], "relaxed_in": "r²SCAN", "starting_structure": "a calculated one from the Open Quantum Materials Database"}, "values": {"sites": {"La1": {"Vzz_1e21_V_per_m2": 5.88, "asymmetry": 0.44, "Vzz_axis": "along a", "isotope": "139La", "quadrupole_coupling_size_MHz": 29.3, "highest_NQR_line_MHz": 6.15}, "La2": {"Vzz_1e21_V_per_m2": -5.77, "asymmetry": 0.77, "Vzz_axis": "along b", "isotope": "139La", "quadrupole_coupling_size_MHz": 28.7, "highest_NQR_line_MHz": 5.77}, "Ru1": {"Vzz_1e21_V_per_m2": 5.57, "asymmetry": 0.17, "isotope": "101Ru", "quadrupole_coupling_size_MHz": 61.9, "highest_NQR_line_MHz": 18.5}, "Ru2": {"Vzz_1e21_V_per_m2": 11.3, "asymmetry": 0.07, "isotope": "101Ru", "quadrupole_coupling_size_MHz": 126, "highest_NQR_line_MHz": 37.6}, "P1": {"Vzz_1e21_V_per_m2": 7.26, "asymmetry": 0.06}, "P2": {"Vzz_1e21_V_per_m2": -2.15, "asymmetry": 0.21}}}, "ground_state": {"method": "r²SCAN", "program": "dft", "energy_above_hull_meV_per_atom": 91, "magnetic_order": "none"}, "notes_on_the_results": {"notes": ["At Ru1, Ru2, P1 and P2, a coarser mesh of k-points may change the gradient by up to a quarter, or by 0.04 × 10²¹ V/m² where it is small."]}, "run_times": {"this_property": ["r²SCAN single point with electric field gradients (11 atoms, 960 k-points): 17 s on 16 vCPUs (AMD EPYC).", "r²SCAN single point with electric field gradients (11 atoms, 480 k-points): 28 s on 4 vCPUs (AMD EPYC).", "Together these used 6.4 vCPU-minutes."]}}